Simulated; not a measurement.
{"formula": "KPuI6", "space_group": "R-3", "property": "magnetic ground state among collinear orders", "method": {"name": "r²SCAN+rVV10", "program": "dft", "known_error": "On compounds of Ce, Yb and the actinides in our tests, it told rightly whether a magnet has a net moment or is an antiferromagnet in 29 of 41, and gave moments to 30 of 43 that have no magnetic order."}, "notes": ["The moments are spins alone, and a site's is that within a sphere whose radius is about 0.4 of its atom's shortest bond.", "The values with spin–orbit coupling rest on a further run, with no atom moved and the spins started along c. All the others leave it out. A small change in an actinide's spin doesn't show that the coupling matters little.", "A partly filled 5f shell has several states in r²SCAN, and a calculation can end in one that is up to 0.1 eV per atom above the lowest, with another gap and another ranking of the magnetic orders.", "The moments on plutonium are the spins alone, without the orbital moment, which opposes the spin and is usually as large or larger. The real moments on plutonium, and their order, may be quite different, or they may vanish.", "r²SCAN puts the filled 5f levels of plutonium too high and the empty ones too low, so the real gap may be much wider than r²SCAN's, as it was by 1.5 to 2 eV in our tests of three dioxides."], "caution": "Some of these results are doubtful; see the notes after them.", "structure": {"cell": {"a": 7.657, "c": 21.152}, "sites": [["K", "3a", 0, 0, 0], ["Pu", "3b", 0, 0, 0.5], ["I", "18f", -0.0061, 0.3828, 0.0876]], "relaxed_in": "r²SCAN+rVV10", "starting_structure": "a calculated one from the Alexandria database"}, "values": {"magnetic_order": "antiferromagnetic", "kind_of_order_is_decided_in_this_method": true, "net_moment_μB_per_formula_unit": 0.0, "site_moments_μB": {"Pu": [4.11, -4.11], "I": [0.13, -0.13]}, "with_spin_orbit": {"sizes_of_spin_moments_μB": {"Pu": 3.84}}, "without_it_on_the_same_k_points": {"sizes_of_spin_moments_μB": {"Pu": 4.11}}, "list_of_orders": [{"order": "the ground state's order (spins opposed in 2/3 of the Pu–Pu pairs at 7.67 Å and 2/3 at 8.31 Å)", "energy_meV_per_magnetic_atom": -17.9}, {"order": "spins opposed in 2/3 of the Pu–Pu pairs at 7.67 Å and 1/3 at 8.31 Å", "energy_meV_per_magnetic_atom": -17.6}, {"order": "spins opposed in none of the Pu–Pu pairs at 7.67 Å and all at 8.31 Å", "energy_meV_per_magnetic_atom": -10.0}, {"order": "parallel spins", "energy_meV_per_magnetic_atom": 0}]}, "ground_state": {"method": "r²SCAN+rVV10", "program": "dft", "energy_above_hull_meV_per_atom": 140}, "notes_on_the_results": {"notes": ["By their coarse meshes of k-points, the list's energies can be several meV off.", "Spins are opposed in 2/3 of the Pu–Pu pairs at 7.66 Å and in 2/3 at 8.32 Å. The spins form alternating (012) layers, 5.6 Å apart. With its spins parallel, the net moment is 3.00 μB per formula unit, which counts the spin outside the spheres too.", "This is the lowest state found from four collinear starts. The list's distances and energies, per Pu, are from rougher runs with fewer k-points, on the structure relaxed from parallel spins. With the two compared states relaxed and with the full k-points, this state lies 12.2 meV per Pu below parallel spins.", "In its magnetic order, a distortion strains the crystal by up to 0.4% and shifts atoms by up to 0.01 Å, which is averaged out in the structure that is given."]}}